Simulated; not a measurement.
{"formula": "Sc6BiAs3P2", "space_group": "C2/m", "property": "relaxed structure and formation energy", "method": {"name": "r²SCAN", "program": "dft", "known_error": "On compounds other than oxides and halides in our tests, it missed measured formation enthalpies by 0.06 eV per atom and volumes by 1.6% on average. Its competing phases and elements may have used any of our builds. Put on one zero, their energies agreed within 0.13 meV per atom in nine of ten, but about one magnetic run in fifty ended in another state."}, "notes": ["A learned potential took the relaxation's first steps, and DFT finished it. No distortion of lower symmetry was looked for, except any that an order of spins or orbitals brings, so the crystal may be unstable against one.", "The values with spin–orbit coupling rest on a further run, with no atom moved. All the others leave it out.", "The hull is built from a list of measured and predicted phases of these elements, in the same method. Most of those were relaxed by a learned potential and then loosely by DFT, which in a few left the potential's cell as it was.", "In our tests the cohesive energies of 22 transition metals missed by 0.4 eV per atom on average, and a compound carries its elements' errors in proportion.", "Without spin–orbit coupling, which lowers free atoms of Tl, Pb, Bi and Po, the cohesive energy is too high.", "The states at the Fermi level are averaged over about 0.1 eV.", "A label such as Sc1 counts that element's sites, in the structure's order.", "Our list of phases has no other structure of this formula, so none was compared."], "values": {"formation_energy_eV_per_atom": -1.456, "energy_above_hull_meV_per_atom": 47, "cohesive_energy_eV_per_atom": 4.94, "band_gap_eV": 0.0, "states_at_fermi_level_per_eV_per_atom": 0.14, "unenhanced_sommerfeld_coefficient_mJ_per_K2_per_mol_of_atoms": 0.33, "density_g_per_cm3": 5.05, "volume_Å3_per_atom": 20.97, "magnetic_order": "none", "formation_energy_with_spin_orbit_eV_per_atom": -1.457, "band_gap_with_spin_orbit_eV": 0.0, "states_at_fermi_level_with_spin_orbit_per_eV_per_atom": 0.13, "dimensions_of_bonding": 3, "is_polar": false, "nearest_neighbours_Å": {"Sc–As": 2.65, "Sc–P": 2.66, "Sc–Bi": 2.87}, "neighbours": {"Sc1": "3 P (1 at 2.66 and 2 at 2.72 Å) and 3 As (2 at 2.79 and 1 at 2.82 Å) [ScP₃As₃ octahedron]", "Sc2": "3 As (1 at 2.65 and 2 at 2.81 Å), 2 P at 2.73 Å and 1 Bi at 2.91 Å", "Sc3": "3 As (2 at 2.65 and 1 at 2.78 Å), 1 P at 2.71 Å, 2 Bi at 2.87 Å and 1 Sc at 3.61 Å [ScAs₃P, with angles of 91, 93, 94 and 174°]", "Bi": "6 Sc (4 at 2.87 and 2 at 2.91 Å) [octahedron, angles 85 to 95°]", "As1": "6 Sc (4 at 2.65 and 2 at 2.82 Å)", "As2": "6 Sc at 2.65 to 2.81 Å", "P": "6 Sc at 2.66 to 2.73 Å"}, "shortest_distances_of_other_pairs_Å": {"Bi–Bi": 3.88}, "lowest_mixture_of_other_formulas": [{"formula": "ScAs", "space_group": "Fm-3m", "share_of_atoms": 0.5, "formation_energy_eV_per_atom": -1.593, "structure_is_from": "the Materials Project"}, {"formula": "ScP", "space_group": "Fm-3m", "share_of_atoms": 0.333, "formation_energy_eV_per_atom": -1.693, "structure_is_from": "the Materials Project"}, {"formula": "ScBi", "space_group": "P6_3/mmc", "share_of_atoms": 0.167, "formation_energy_eV_per_atom": -0.85, "structure_is_from": "our own calculations"}], "energy_above_that_mixture_meV_per_atom": 47}, "structure": {"cell": {"a": 16.956, "b": 3.885, "c": 7.84, "beta": 102.9}, "sites": [["Sc", "4i", 0.1703, 0, 0.58], ["Sc", "4i", 0.1759, 0, 0.0961], ["Sc", "4i", 0.4955, 0, 0.7281], ["Bi", "2a", 0, 0, 0], ["As", "2c", 0, 0, 0.5], ["As", "4i", 0.3363, 0, 0.1683], ["P", "4i", 0.3315, 0, 0.6633]], "relaxed_in": "r²SCAN", "before_relaxation": {"source": "a calculated one from the Alexandria database", "space_group": "C2/m", "cell": {"a": 16.959, "b": 3.882, "c": 7.859, "beta": 102.66}, "sites": [["Sc", "4i", 0.1705, 0, 0.5795], ["Sc", "4i", 0.1772, 0, 0.0985], ["Sc", "4i", 0.4941, 0, 0.7262], ["Bi", "2a", 0, 0, 0], ["As", "2c", 0, 0, 0.5], ["As", "4i", 0.3376, 0, 0.1678], ["P", "4i", 0.3312, 0, 0.6631]]}}, "notes_on_the_results": {"notes": ["Through its 3 As and 3 P, Sc1 shares edges with 12 Sc, and corners with 6 Sc (Sc–P/As–Sc 174 to 180°). Through its 3 As and 2 P, Sc2 shares edges with 8 Sc, and corners with 9 Sc (Sc–P/As–Sc 94 to 177°). Through its 3 As and 1 P, Sc3 shares edges with 5 Sc, and corners with 10 Sc (Sc–As/P–Sc 94 to 180°). That count leaves out Bi.", "The formation energy is relative to hcp Sc (ferromagnetic in r²SCAN, unlike the real metal; the moments lower that metal by about 40 meV per Sc atom), rhombohedral Bi, black As (not its usual form) and black P (measured enthalpies usually start from red P or else from white P, which lies higher).", "No lower state came from starting with parallel spins."]}, "run_times": {"relaxation_and_ground_state": ["The learned potential PET-MAD, first guess at the structure, which DFT may not use (12 atoms): 17 s on 4 vCPUs (AMD EPYC).", "r²SCAN single point, 2 runs (12 atoms): 15 s (150 k-points, light settings) and 17 s (36 k-points, spin-polarised) on 4 vCPUs (AMD EPYC).", "r²SCAN single point, 3 runs (12 atoms): from 11 s (150 k-points, spin-polarised, light settings) to 12 s (405 k-points) on 16 vCPUs (AMD EPYC), summing to 35 s.", "r²SCAN relaxation (12 atoms, 160 k-points, 4 steps): 16 s on 16 vCPUs (AMD EPYC).", "r²SCAN single point with band energies (12 atoms, 200 k-points, bands at 282 k-points): 18 s on 16 vCPUs (AMD EPYC).", "r²SCAN single point with density of states (12 atoms, 80 k-points, 640-point k-mesh for the density of states): 15 s on 16 vCPUs (AMD EPYC).", "r²SCAN+SOC single point with density of states (12 atoms, 80 k-points, 640-point k-mesh for the density of states): 38 s on 16 vCPUs (AMD EPYC).", "Together these used 36 vCPU-minutes."]}}